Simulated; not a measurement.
{"step": "MoBr3* → MoBr2* + Br*", "face": "Mo(110)", "about": "Part of a network of reactions for the thermal atomic layer deposition of Mo on itself. The slab was cut from the crystal at rev-vdW-DF2's lattice (a = 3.149 Å), and is 6.7 Å thick, with its lowest 50% of atoms held. In rev-vdW-DF2's tests of this slab with Cl, CO and an adatom, a finer k-mesh than the energies' moved an energy of adsorption by up to 0.03 eV (1.5%), a wider cell (where the site was the same) by 0.02 eV (0.8%), and more held layers by 0.02 eV (0.9%), where the percentages are of those energies' mean size. ", "method": "Plane-wave PAW DFT in our DFT code. rev-vdW-DF2 made the structures and vibrations, from starts that learned potentials proposed, and r²SCAN+rVV10, optB88-vdW and RPBE are single points on those structures. optB88-vdW is close kin to rev-vdW-DF2, so their agreement shows little, and RPBE has no dispersion, so it binds large fragments too weakly. A star marks what is adsorbed. Each fragment is alone in its cell on a clean face, where a film that grows is crowded and rough. Energies are electronic, with no zero-point energy unless they say so. The slab is Mo64, with its lowest 32 atoms held, in a cell of 1.12 nm² by 25 Å, with a dipole correction. Its k-mesh is 2×2 shifted for structures and 3×3 for energies, which are extrapolated from a Gaussian smearing of 0.2 eV. Each energy had a search for lower electronic states. rev-vdW-DF2's also tested for a magnet, and the other methods have spin only where it found one. Wavenumbers are with the slab held still, so by the reduced mass the stretch of a bond to one of its atoms is too low, by up to about half where that atom is much the lighter. Reactants and products are each at their lowest found, and apart, from runs that aren't among those timed here. Atoms count as bonded within 1.22 times the sum of their covalent radii plus 0.1 Å, and hollows of different stacking aren't told apart.", "search": "The learned potential PET-MAD began 18 scans and 40 guesses with the bonds half made, and refined the lowest, which it also tried at 24 other places. Another learned potential climbed from 32 copies of the lowest tops. DFT tried 2 of the lowest paths, and a lower one may exist. Moves between sites and conformers are taken to be faster than the step. One calculator jumped between all these structures, which is the likely cause of any warning on its trajectory's energy.", "known_errors": ["Against 15 barriers of small molecules on Ru, Rh, Ir and NiAl, derived from measurements (three are those of functionals that match molecular beams, one of them RPBE), the mean absolute error was 0.41 eV (46% of the mean size) in rev-vdW-DF2, 0.50 (55%) in r²SCAN+rVV10, 0.35 (39%) in optB88-vdW and 0.16 (18%) in RPBE. On average rev-vdW-DF2 put the 7 from the gas 0.56 eV (77%) too low, the 5 splittings on the surface 0.29 eV (31%) too low and the 3 recombinations 0.28 eV (22%) too high. In rev-vdW-DF2, 29 differences between them of over 0.2 eV (0.87 on average) were 58% off, and 86% had the right sign. So rev-vdW-DF2 missed our pass mark (0.2 eV and 25%, with differences under 50% off and 85% right in sign). RPBE met it. Trends between faces are barely tested. No measured case had a halogen, a precursor or a large ligand, or was on Mo or a silicide.", "In all 26 whole reactions that were checked against tabulated enthalpies (of metal halides, carbonyls and RuO₄), all four methods put the way from the gaseous precursor to the film too far uphill, by a mean 1.6 to 1.9 eV a molecule (47% to 57% of the mean size). Their spread doesn't show this error, and how it's shared among the steps is unknown.", "A random 162 steps were searched again on PET-MAD alone, about three times as hard and from another seed. In rev-vdW-DF2 its top was over 0.1 eV lower (about 14% of a typical barrier) in 24, and that much higher in 11. Only 10 of the lower ones were converged saddles that lead to the products, and those were at most 0.5 eV lower.", "As a test of the program alone, VASP made r²SCAN+rVV10 single points on the same structures for 1099 steps of smaller fragments without spin. Its barriers differed from our DFT code's by a mean 0.004 eV (0.6% of their mean size), and by at most 0.03."], "outcome": "On the lowest proposed path DFT found no saddle, and its start relaxed straight to the products. The top is no stationary point: DFT relaxed it with its reacting coordinates held where PET-MAD's path was highest, and with springs on any other bond within the adsorbate that was about to part.", "rates": {"about": "By transition-state theory, at kT/h over the highest in free energy of the top and the two sides, with no tunnelling, diffusion or count of equivalent paths. Where two fragments meet, a constant is per site, and is to be multiplied by both coverages. The adsorbate's atoms vibrate harmonically on a rigid slab, with imaginary modes and those under 50 cm⁻¹ raised to that, which understates the entropy of what is loosely bound.", "°C": [200, 300, 400], "backward": {"rev-vdW-DF2_zero_point_change_to_the_top_eV": -0.01, "rev-vdW-DF2_prefactor_over_the_top_at_300_°C_per_s": "4.5e+12", "log10_rate_constant_per_s": {"rev-vdW-DF2": [6.9, 8.0, 8.7], "r²SCAN+rVV10": [7.5, 8.4, 9.0], "optB88-vdW": [6.3, 7.4, 8.2], "RPBE": [4.0, 5.5, 6.6], "range": [3.5, 2.9, 2.4], "range_without_RPBE": [1.2, 1.0, 0.8]}}}, "in_rev-vdW-DF2": {"apart": {"MoBr2*": "Mo to 4 Mo; Br to 1 Mo (×2)", "Br*": "Br to 3 Mo"}, "along_the_path": {"top": {"eV_against_the_top_on_the_structures_mesh": 0.0, "parting_Mo1–Br4_Å": 3.57, "bonded": "Mo to 4 Mo; Br to 2 Mo; Br to 3 Mo (×2)"}, "after": {"eV_against_the_top_on_the_structures_mesh": -0.45, "parting_Mo1–Br4_Å": 4.28, "bonded": "Mo to 4 Mo; Br to 3 Mo (×3)"}}, "at_the_top": {"bonds_to_the_slab_Å": {"Mo1–Mo(s)": [2.41, 2.46, 2.76, 2.78], "Br2–Mo(s)": [2.71, 2.72], "Br3–Mo(s)": [2.68, 2.7, 2.9], "Br4–Mo(s)": [2.61, 2.73, 2.76]}, "own_bonds_Å": {"Mo1–Br2": 2.91, "Mo1–Br3": 3.04}, "bader_charge_e": -1.38, "bader_charges_e": {"Mo1": 0.17, "Br2": -0.52, "Br3": -0.52, "Br4": -0.51}, "work_function_eV": {"clean": 4.84, "with_it": 4.32}, "d_band_centre_of_the_bonded_atoms_when_clean_eV": -0.21, "largest_move_of_a_slab_atom_Å": 0.14, "wavenumbers_cm-1": "18i 25 36 76 78 87 93 117 141 151 161 206", "structure_Å": "Mo1 0.00 0.00 1.80; Br2 0.79 2.75 2.36; Br3 -2.30 -1.95 2.20; Br4 -2.89 2.06 2.16; Mo(s) -0.86 -1.35 0.00; Mo(s) -1.68 1.24 0.00; Mo(s) 1.84 -1.24 0.13; Mo(s) 1.05 1.35 0.04; Mo(s) 0.01 3.93 0.05; Mo(s) -2.62 -3.84 0.03; Mo(s) -3.68 -1.23 0.03; Mo(s) -2.68 3.85 0.07; Mo(s) -4.47 1.32 0.06"}}, "notes": ["MoBr3* has no energy, as it relaxed to MoBr* + 2 Br*.", "Past the top further bonds part, to give Mo* + 3 Br*, so the path doesn't end at the equation's products, and any backward rate follows only from detailed balance."], "run_times": ["a search for a fragment's poses with the learned potential PET-MAD (68 atoms): 352 s on 16 vCPUs (AMD EPYC).", "a search for a step's saddles with the learned potential PET-MAD (68 atoms): 346 s on 16 vCPUs (AMD EPYC).", "rev-vdW-DF2 search for a saddle and its ends in our DFT code, with the learned potential PET-MAD choosing the steps, 2 runs (68 atoms): 399 to 1,020 s each on 16 vCPUs (AMD EPYC).", "rev-vdW-DF2 relaxation of a slab in our DFT code (64 atoms): 29 s on 16 vCPUs (AMD EPYC).", "rev-vdW-DF2 single point on a slab in our DFT code, with a search for lower electronic states, 3 runs (64 to 68 atoms): 20 to 330 s each on 16 vCPUs (AMD EPYC).", "r²SCAN+rVV10 single point on a slab in our DFT code, with a search for lower electronic states, 2 runs (64 to 68 atoms): 166 to 193 s each on 16 vCPUs (AMD EPYC).", "optB88-vdW single point on a slab in our DFT code, with a search for lower electronic states, 2 runs (64 to 68 atoms): 41 to 69 s each on 16 vCPUs (AMD EPYC).", "RPBE single point on a slab in our DFT code, with a search for lower electronic states, 2 runs (64 to 68 atoms): 45 to 57 s each on 16 vCPUs (AMD EPYC).", "searches for saddles and their ends with a learned potential, and not DFT (68 atoms): 16 s on one shared H100.", "rev-vdW-DF2 force constants of an adsorbate by finite differences in our DFT code (68 atoms): 360 s on 16 vCPUs (AMD EPYC)."]}